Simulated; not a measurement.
{"formula": "SrAg(SO4)2", "space_group": "P-1", "property": "refractive index and optical absorption", "method": {"name": "r²SCAN by independent particles, moved to HSE06's gap, without excitons, local fields, phonons or spin–orbit coupling", "program": "dft", "known_error": "We have no test on magnets, and in our tests on 54 other crystals with direct gaps over 1.2 eV, it missed the refractive index measured below the gap by 3% on average."}, "notes": ["The onsets share the error of HSE06's gap. We have no test on such magnets, and in our tests on 44 magnetic insulators of 3d metals HSE06 missed the measured gap by 0.7 eV on average.", "The remaining notes are on the crystal's structure and ground state.", "r²SCAN can choose the wrong magnetic order, or give one to a crystal that really has none."], "caution": "Some of these results are doubtful; see the notes after them.", "structure": {"cell": {"a": 4.86, "b": 4.902, "c": 7.67, "alpha": 86.89, "beta": 72.55, "gamma": 61.07}, "sites": [["Ag", "1a", 0, 0, 0], ["Sr", "1g", 0, 0.5, 0.5], ["S", "2i", 0.4685, 0.7745, 0.2574], ["O", "2i", 0.1925, 0.262, 0.8062], ["O", "2i", 0.2379, 0.0548, 0.1863], ["O", "2i", 0.3502, 0.833, 0.4609], ["O", "2i", 0.4726, 0.4914, 0.2024]], "relaxed_in": "r²SCAN", "starting_structure": "a calculated one from the Alexandria database"}, "values": {"refractive_index_at_long_wavelengths": 1.9, "electronic_permittivity": 3.62, "refractive_index_at_589_nm": 2.42, "refractive_index_at_589_nm_by_polarisation": {"at 49° from b": 1.8, "at 31° from c": 2.29, "at 7° from a": 3.02}, "birefringence_at_long_wavelengths": 0.337, "birefringence_at_589_nm": 1.222, "abbe_number": null, "onset_of_direct_absorption_at_1_per_μm_eV": 2.15, "onset_above_band_gap_eV": 0.05, "onset_of_direct_absorption_at_10_per_μm_eV": 2.17, "direct_absorption_at_589_nm_per_μm": 0, "efficiency_of_an_ideal_solar_cell_0.5_μm_thick_by_direct_absorption_percent": 18.7}, "ground_state": {"method": "r²SCAN", "program": "dft", "energy_above_hull_meV_per_atom": 36, "magnetic_order": "antiferromagnetic"}, "notes_on_the_results": {"notes": ["Every transition is moved up by 1.29 eV, which makes the least direct gap 2.15 eV, as in HSE06. The band gap in HSE06 is 2.10 eV, and without phonons nothing is absorbed between the two.", "The transition across r²SCAN's least direct gap is weak: its Kane energy 2|p|²/m is 0.03 eV, as a mean over polarisations. No transition at that point up to 3.0 eV higher has a mean Kane energy of 1 eV. But absorption is strong just above that gap, so the transition across the least direct gap doesn't describe the edge.", "The polarisations' onsets lie close together: their spread, from where one reaches 1 per μm to where all do, is 0.03 eV.", "Up to 9 eV, the mean ε₂, smoothed by 0.1 eV, has peaks of 2.1 at 2.2 eV, 4.4 at 3.0 eV and 1.2 at 4.8 eV.", "The mean index doesn't rise from 656 nm to 486, where it is 2.12 and 2.08, so it has no Abbe number.", "Sunlight (AM1.5G) offers 12.4 mA/cm² above the band gap of 2.10 eV, of which a film 500 nm thick on a mirror, with no reflection at its front, absorbs 11.3 by direct transitions. With only the radiative loss of a perfect absorber with that gap, a film's efficiency would be 18.7%. That is as uncertain as the absorption near the edge.", "The shift exceeds the gap that it corrects, so the strength of the absorption near the edge is uncertain. Where that absorption is strong, the index is uncertain too, even at long wavelengths. In a magnet one shift for all transitions is crude, and those within an ion's own shell, which colour many such crystals, are missing. Local fields, which are strong in a molecule or a molecular ion, would lower the index most along its bonds, and can halve the birefringence.", "The remaining notes are on the crystal's structure and ground state.", "The crystal's relaxation began in space group R-3 with 12 atoms in the primitive cell, and didn't keep that symmetry.", "Without a U, the gap in r²SCAN of a compound with moments on an open d shell can be several times too narrow."]}, "run_times": {"this_property": ["HSE06 single point with band energies (24 atoms, 30 k-points, bands at 7 k-points, spin-polarised): 75 s on 16 vCPUs (AMD EPYC).", "r²SCAN single point with independent-particle optics, 2 runs (24 atoms, 144 k-points, spin-polarised): 41 s (1 k-point for the optics, 41 empty bands) and 15 min (78 empty bands, k·p interpolation between the k-points) on 16 vCPUs (AMD EPYC).", "Together these used 4.6 vCPU-hours."]}}